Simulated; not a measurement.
{"formula": "Cs2AgBiBr6", "space_group": "Fm-3m", "property": "the optical frequencies, with the atoms that move in each", "method": {"name": "lattice dynamics at Γ, starting from the crystal as relaxed in HSEsol", "program": "our DFT code", "run_in": "HSEsol", "as_run": ["Our DFT code calculated the vibrations at Γ by perturbation theory in HSEsol, for the relaxed crystal. The force constants come from a coarser k-mesh than usual, and are corrected by the change that r²SCAN shows between the two."], "in_general": "The harmonic frequencies at the zone centre of the primitive cell are calculated in the ground state's own method and magnetic order, for a metal or an insulator. They leave out the longitudinal shift, anharmonicity and the rest of the zone, so they can't show that a crystal is stable. Against 15 or more crystals' measurements, r²SCAN's and HSE06's highest frequency was typically 2 or 3% off, more if soft. Our DFT code gives the force constants, or VASP the forces on displaced atoms, from which our own scripts take them. The scripts impose the crystal's symmetry and the acoustic sum rule, and find the modes."}, "notes": ["Our DFT code calculated the vibrations at Γ by perturbation theory in HSEsol, for the relaxed crystal. The force constants come from a coarser k-mesh than usual, and are corrected by the change that r²SCAN shows between the two."], "caution": "Some of these results are doubtful; see the notes after them.", "values": {"lowest_optical_vibration_at_Γ_in_cm⁻¹": -18, "highest_vibration_at_Γ_without_the_longitudinal_shift_in_cm⁻¹": 181}, "structure": {"cell": {"a": 11.203}, "sites": [["Cs", "8c", 0.25, 0.25, 0.25], ["Ag", "4a", 0, 0, 0], ["Bi", "4b", 0.5, 0.5, 0.5], ["Br", "24e", 0.248, 0, 0]], "relaxed_in": "HSEsol", "starting_structure": "a calculated one from the Materials Project"}, "notes_on_the_results": {"notes": ["Optical vibrations at Γ in cm⁻¹, each with the element that has the largest share of its kinetic energy: 18i (×3, 100% Br), 31 (×3, 100% Cs), 31 (×3, 75% Cs), 40 (×3, 100% Br), 51 (×3, 60% Br), 66 (×3, 100% Br), 98 (×3, 56% Ag), 139 (×2, 100% Br), 142 (×3, 67% Br), 181 (100% Br). In a polar crystal these are the transverse frequencies.", "The lowest frequency is too near zero to tell whether the crystal would distort, since for such a vibration a real one under 20 cm⁻¹ can't be told from an imaginary one.", "With an imaginary vibration, no element's frequency in step with its copies is given, nor the root mean square of all."], "on_the_method": {"caveats": ["The lowest frequency is too near zero to tell whether the crystal would distort, since for such a vibration a real one under 20 cm⁻¹ can't be told from an imaginary one."]}}, "run_times": {"this_calculation": ["Our DFT code, HSEsol DFPT Γ-point phonons with their ground state (10 atoms, 3×3×3 k-mesh): 3.5 min on 32 vCPUs (AMD EPYC).", "Our DFT code, r²SCAN DFPT Γ-point phonons with their ground state (10 atoms, 3×3×3 k-mesh): 3.6 min on 4 vCPUs (Intel Xeon).", "Our DFT code, r²SCAN DFPT Γ-point phonons with their ground state (10 atoms, 4×4×4 k-mesh): 3.7 min on 16 vCPUs (Intel Xeon).", "Together these used 3.1 vCPU-hours."]}}